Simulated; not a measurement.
{"formula": "RuMo2Se4", "space_group": "P-1", "property": "point defect", "of": {"defect": "Se vacancy", "site": ["Se", "2i", 0.2769, 0.7873, 0.7835]}, "method": {"name": "DD-RSH-CAM supercell at one k-point, with the atoms held where r²SCAN left them after a search in PBEsol, and corrected for its size", "program": "VASP 6.6.1, with our DFT code for the band gap and the permittivities, our DFT code for the step to the valence-band top, and pydefect 0.10.1 for the correction", "known_error": "Seven anion vacancies' levels were 0.2 eV from measured ones on average. Any check of this hybrid's levels against measurement, here or in the notes, used r²SCAN's step from the supercell's highest filled level to the valence-band top. None was repeated with the hybrid's own step, which is used here. That step is calculated in our DFT code, and is taken to be the same in VASP."}, "caution": "Some of these results are doubtful; see the notes after them.", "structure": {"cell": {"a": 6.705, "b": 6.709, "c": 6.814, "alpha": 92.14, "beta": 94.38, "gamma": 94.02}, "sites": [["Ru", "2i", 0.0504, 0.4108, 0.238], ["Mo", "2i", 0.0845, 0.7625, 0.448], ["Mo", "2i", 0.2633, 0.4589, 0.5906], ["Se", "2i", 0.1222, 0.285, 0.8825], ["Se", "2i", 0.2304, 0.1311, 0.3809], ["Se", "2i", 0.2769, 0.7873, 0.7835], ["Se", "2i", 0.3705, 0.6265, 0.2716]], "relaxed_in": "r²SCAN", "starting_structure": "a calculated one from the Materials Project"}, "values": {"host_band_gap_eV": 0.91, "stable_charges": [0], "further_charges_may_be_stable": true, "transition_levels": []}, "ground_state": {"method": "r²SCAN", "program": "our DFT code", "energy_above_hull_meV_per_atom": 0, "magnetic_order": "none"}, "notes_on_the_results": {"notes": ["Charges from +2 to −2 were calculated, in a supercell of 56 atoms whose images lie 10.9 Å apart. There, at one mean-value k-point, away from Γ, VASP relaxed twelve defect structures with PBEsol, and then, with r²SCAN, the best at each charge that the defect held. A relaxation stops, often at its first step in the second functional, once it is predicted to gain under 4 meV more in the first or 8 meV in the second, and that gain is counted. One that runs out of steps may have up to 50 meV left. The size correction (after Kumagai and Oba) uses a static permittivity of 13.6 to 18.0 by axis. Of three sites it is on the one that is lowest at a charge of 0, by 0.22 and 0.48 eV in PBEsol. Its other charges were started only there, and on another site its levels may differ. Of the four sites that Se has, only three were calculated.", "VASP then ran DD-RSH-CAM on two of the defect's structures and on the perfect cell, with the atoms held. Those are the states that were stable in r²SCAN or might become so, and the hybrid hasn't tested any other charge. The valence-band top is the perfect cell's highest level, moved by DD-RSH-CAM's own step from its k-point to the true top, and the gap of 0.9 eV is DD-RSH-CAM's by our DFT code. The step from the perfect cell's highest filled level to the valence-band top is 0.26 eV, by two DD-RSH-CAM runs in our DFT code on r²SCAN's structures: the perfect supercell at its one k-point, and the crystal's own cell on a k-mesh. Having only one k-point shifts that level, usually downwards through the exact exchange, and counting the step from it cancels that error. DD-RSH-CAM's share of exact exchange falls from 100% at short range to 7% at long range, which is the inverse of the crystal's electronic permittivity, and is half way between at 0.4 Å. Where a band edge is made of d levels whose shell isn't full, DD-RSH-CAM's gap can be far too wide: by 1 to 3 eV in the monoxides from MnO to NiO (Liu et al., 2020, J. Phys.: Condens. Matter 32, 015502). In our tests it is 0.7 eV too wide in TiO₂, whose shell is empty, and in LiCoO₂, whose cobalt has no moment, it is 6.5 eV where HSE06 gives 4.2.", "A carrier is widely spread in the hybrid. In so small a cell its exchange with itself and the size correction then make its level too deep, so that isn't settled.", "A charge of +1 isn't counted, since its last carriers are probably the band's own, which only so small a cell holds near the defect.", "As the Fermi level rises through the gap, the defect's charge seems to go from +1 to 0. (+1/0) isn't settled, and came out 0.08 eV above the valence-band top and 0.82 eV below the conduction-band bottom. No negative state was found to be stable in the gap.", "Counting from the valence-band top, the study from r²SCAN's energies, in HSE06's gap of 0.9 eV, has no level in the gap.", "At a charge of 0, its nearest Ru (at first 2.48 Å away) moves about 0.05 Å inwards, and its 2 nearest Mo (at first 2.52 Å away) move by under 0.05 Å on average. At a charge of +1, with one unpaired electron and 43% of the atoms' spin on one Ru, its nearest Ru (at first 2.48 Å away) moves by under 0.05 Å on average, and its 2 nearest Mo (at first 2.52 Å away) move about 0.05 Å outwards.", "At a charge of +1, DD-RSH-CAM leaves a force of 0.7 eV/Å, net of any in the perfect cell, on an atom, so that state might gain up to some tenths of an eV by relaxing. At a charge of +1 a carrier has a wide orbital, which in so small a cell gains up to 0.12 eV too much by exchange with itself, so it may be bound that much less.", "The remaining notes are on the crystal's structure and ground state.", "At its size, the gap in r²SCAN is typically 20 to 40% too narrow, by our tests, and can be under half the real one."]}, "run_times": {"this_property": ["Our DFT code, r²SCAN DFPT permittivity and Born charges with their ground state (14 atoms, 128 k-points, further k-points of its own for the field's response): 4.6 min on 16 vCPUs (AMD EPYC).", "Our DFT code, RPA@r²SCAN dielectric matrix at one q-point with its ground state (14 atoms, 2 k-points, 1,271 empty bands, 150 eV screening cutoff): 45 s on 16 vCPUs (AMD EPYC).", "Our DFT code, DD-RSH-CAM single point, 2 runs (14 atoms, 48 k-points): 7.1 to 7.2 min each on 16 vCPUs (AMD EPYC).", "Our DFT code, DD-RSH-CAM's screened stand-in single point with band energies (14 atoms, 48 k-points, bands at 1 k-point): 7.8 min on 16 vCPUs (AMD EPYC).", "Our DFT code, r²SCAN single point (14 atoms, 36 k-points): 13 s on 4 vCPUs (AMD EPYC).", "Our DFT code, HSE06 single point with band energies (14 atoms, 48 k-points, bands at 1 k-point): 6.0 min on 16 vCPUs (AMD EPYC).", "Our DFT code, HSE06 single point (14 atoms, 48 k-points): 3.4 min on 16 vCPUs (Intel Xeon).", "Our DFT code, r²SCAN single point with band energies (14 atoms, 72 k-points, bands at 4 k-points): 12 s on 16 vCPUs (Intel Xeon).", "Our DFT code, r²SCAN DFPT Γ-point phonons, permittivity and Born charges with their ground state (14 atoms, 128 k-points, further k-points of its own for the field's response): 6.6 min on 16 vCPUs (AMD EPYC).", "pydefect, finite-size charge corrections, 10 runs: 1 to 3 s each on 4 vCPUs, summing to 20 s.", "Our DFT code, DD-RSH-CAM single point of the perfect supercell for the step to the valence-band top (56 atoms, 1 k-point): 49 s on 16 vCPUs (Intel Xeon).", "Our DFT code, DD-RSH-CAM single point with band edges for the step to the valence-band top (14 atoms, 64 k-points): 75 s on 16 vCPUs (Intel Xeon).", "Its runs, timed or not, include those on the perfect crystal, and the semilocal search for the defect's structures."]}}